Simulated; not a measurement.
{"formula": "AgInS2", "space_group": "Pna2_1", "property": "band gap's change with temperature", "method": {"name": "the non-adiabatic theory of Allen, Heine and Cardona, with r²SCAN's electrons and harmonic phonons from displaced atoms in a supercell, and a learned potential's thermal expansion", "program": "VASP 6.6.1, with our DFT code for the Born charges, the electronic permittivity and the expansion's effect on the gap; UPET 0.3.1 for the learned potentials; phonopy 4.13.0 to test the phonons; and our own scripts for the force constants, the longest polar waves, Fröhlich's estimate and the expansion", "known_error": "In our tests on tetrahedral group IV, III–V and II–VI semiconductors, 12 slopes near 300 K were typically 12% off measurement, mostly too gentle, and 15 zero-point shifts 40% off (most against the values in Miglio et al., arXiv:2011.12765), mostly too large in size, but other crystals may err far more: in LiH the method missed nearly all of the gap's measured fall from 0 to 300 K."}, "notes": ["Each shift, and each change of the cell, is from the static crystal, whose atoms are at rest. A band edge's shift is positive upward in energy. The edges' wave vectors are the ground state's, and a real or warm crystal may order its valleys otherwise. Excitons, spin–orbit coupling and the phonons' anharmonicity are left out.", "The thermal expansion is by the quasi-harmonic approximation to first order, in the learned potential PET-OMAD, on a structure that the potential relaxed and DFT didn't. Its strains are put on the cell that is given, and DFT gives their effect on the gap.", "Such potentials' expansions are typically 10 to 20% off measurement, and sometimes far more, and they often err on which axis expands more.", "The phonons were calculated in one supercell, of 64 atoms and with one wave vector for its electrons, and interpolated to a mesh of 10×10×12, with a correction for longer polar waves.", "The interpolation has the atoms' dipoles but not their quadrupoles, which overstates the piezoelectric coupling to sound, and can steepen the gap's fall by a few hundredths of a meV/K.", "The real gap of some compounds of Ag widens with warming. If this is such a crystal, even the slope's sign may be wrong. After our tests, and with our DFT code, this method gave PbTe +0.03 meV/K in all and −0.08 at a fixed lattice, against a measured +0.3 to +0.5 (quoted in arXiv:1809.02643).", "Fröhlich's binding, αħω, is what the field of the polar phonons alone would give a carrier at its band edge, and is only for comparison. Its mass is the square of the mean of √m over directions and over the edge's bands, a polar phonon's energy from the edge.", "The gap at 300 K is the ground state's gap plus the shift, so it has that gap's error.", "The remaining notes are on the crystal's structure and ground state.", "r²SCAN puts Cu's and Ag's filled d levels too high, so such a compound's gap is typically 0.6 to 1.1 eV too narrow, and can close."], "caution": "Some of these results are doubtful; see the notes after them.", "values": {"slope_at_300_K_meV_per_K": -0.19, "zero_point_shift_meV": -80, "shift_at_300_K_meV": -105, "change_from_0_to_300_K_meV": -25, "band_gap_at_300_K_in_r²SCAN_eV": 0.86, "by_vibrations_at_a_fixed_lattice": {"slope_at_300_K_meV_per_K": -0.15, "zero_point_shift_meV": -72, "shift_at_300_K_meV": -91}, "by_thermal_expansion": {"slope_at_300_K_meV_per_K": -0.03, "zero_point_shift_meV": -7, "shift_at_300_K_meV": -13}, "valence_edge_at_a_fixed_lattice": {"at": "Γ", "slope_at_300_K_meV_per_K": 0.04, "zero_point_shift_meV": 40, "shift_at_300_K_meV": 38}, "conduction_edge_at_a_fixed_lattice": {"at": "Γ", "slope_at_300_K_meV_per_K": -0.11, "zero_point_shift_meV": -32, "shift_at_300_K_meV": -53}, "frohlich_coupling": {"hole": 0.97, "electron": 0.38}, "frohlich_binding_meV": {"hole": 33, "electron": 13}, "frohlich_mass_m_e": {"hole": 0.93, "electron": 0.14}, "mean_electronic_permittivity": 6.4, "mean_static_permittivity": 9.5, "mean_polar_phonon_meV": 34, "mean_phonon_meV": 21, "rms_displacement_along_one_axis_pm": {"S": {"0 K": 5.5, "300 K": 12.6}, "Ag": {"0 K": 5.7, "300 K": 18.4}, "In": {"0 K": 4.3, "300 K": 12.1}}, "volume_change_in_a_learned_potential_percent": {"0 K": 0.51, "300 K": 0.72}, "axes_change_at_300_K_in_a_learned_potential_percent": {"a": -0.12, "b": 0.5, "c": 0.35}}, "measured": ["The measured band gap is 1.98 eV, at an unstated temperature, taken here to be of the form with space group Pna2_1 (quoted by Kowalik et al., Chemistry of Materials, 2022).", "A measured gap includes the effects of vibrations and of spin–orbit coupling, which usually narrow it, and an optical one is lower again by the exciton's binding. Where the gap is indirect, a value that isn't said to be direct or indirect may be the lowest direct gap.", "Measured: band gap 1.98 eV (300 K, polarized electroreflectance).", "Measured: band gap 1.96 eV (orthorhombic, single crystal)."], "structure": {"cell": {"a": 7.049, "b": 8.297, "c": 6.744}, "sites": [["Ag", "4a", 0.0883, 0.124, 0], ["In", "4a", 0.0771, 0.6258, -0.0046], ["S", "4a", 0.0719, 0.6217, 0.3637], ["S", "4a", 0.0892, 0.1285, 0.3786]], "relaxed_in": "r²SCAN", "starting_structure": "a measured one from the Crystallography Open Database"}, "ground_state": {"method": "r²SCAN", "program": "our DFT code", "energy_above_hull_meV_per_atom": 0, "band_gap_eV": 0.97, "magnetic_order": "none"}, "notes_on_the_results": {"notes": ["A second learned potential, PET-MAD, gives its own expansion, likewise of a structure that it relaxed, which moves the gap by −5 meV at 0 K and −4 meV at 300 K, with a slope of −0.006 meV/K.", "Halving that mesh moves the shifts at 0 and 300 K by 15 and 8 meV, and the slope by 0.03 meV/K.", "Ag moves so far that anharmonicity, which is left out, probably matters at 300 K.", "In VASP's runs for the vibrations, the gap between the wave vectors of the ground state's edges is 0.95 eV before any shift."]}, "run_times": {"this_property": ["Our DFT code, r²SCAN single point, 8 runs (16 atoms): from 28 s (72 k-points) to 33 s (96 k-points) on 4 vCPUs (AMD EPYC), summing to 4.2 min.", "Our DFT code, r²SCAN DFPT permittivity and Born charges with their ground state (16 atoms, 72 k-points, 294-point k-mesh for the density and further k-points of its own for the field's response): 2.6 min on 16 vCPUs (AMD EPYC).", "The learned potential PET-OMAD, relaxation, and quasi-harmonic phonons in supercells (16-atom unit cell): 2.9 min on 4 vCPUs (AMD EPYC).", "Our DFT code, r²SCAN single point with band energies, 7 runs (16 atoms, 72 k-points, bands at 30 k-points): 12 to 17 s each on 16 vCPUs (AMD EPYC), summing to 1.7 min.", "The learned potential PET-MAD, relaxation, and quasi-harmonic phonons in supercells (16-atom unit cell): 4.0 min on 4 vCPUs (AMD EPYC)."]}}